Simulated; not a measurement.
{"formula": "BaTi5O11", "space_group": "P2_1/c", "property": "the electronic and static permittivities, Born charges and optical vibrations at Γ", "method": {"name": "the dielectric response, starting from the crystal as relaxed in PBE", "program": "our DFT code", "run_in": "PBE", "as_run": ["Our DFT code calculated the response to a field and the vibrations at Γ by perturbation theory in PBE, for the relaxed crystal."], "by_quantity": ["birefringence: PBE, of the electrons alone, at long wavelengths; in size", "refractive index: PBE, of the electrons alone, at long wavelengths"], "in_general": "Perturbation theory gives the electronic permittivity and, except in most magnets, the Born charges. Where it can't take the ground state's functional, another stands in. Harmonic vibrations give the ions' part. Against measurements, r²SCAN's electronic permittivity was typically 5% off (HSE06's 2%), at worst 31% high or 66% low, and the top frequency 3%. Across 120 crystals, r²SCAN's static permittivity was typically 4% off below 20, and 21% above. Our DFT code gives the electrons' response and force constants. A repeat uses VASP. Our own scripts take slopes where runs give only forces or Berry phases, impose symmetry and sum rules, find the modes, and apply Gonze and Lee's formulas."}, "notes": ["Our DFT code calculated the response to a field and the vibrations at Γ by perturbation theory in PBE, for the relaxed crystal."], "structure": {"cell": {"a": 7.615, "b": 14.215, "c": 10.032, "beta": 130.35}, "sites": [["Ba", "4e", 0.0404, 0.082, 0.2421], ["Ti", "4e", 0.0209, 0.659, 0.6548], ["Ti", "4e", 0.238, 0.1773, 0.6882], ["Ti", "4e", 0.2984, 0.6596, 0.0532], ["Ti", "4e", 0.475, 0.5108, 0.7269], ["Ti", "4e", 0.4944, 0.1756, 0.0705], ["O", "4e", 0.0203, 0.604, 0.8413], ["O", "4e", 0.0079, 0.7482, 0.0066], ["O", "4e", 0.2116, 0.5713, 0.6724], ["O", "4e", 0.2365, 0.2392, 0.8701], ["O", "4e", 0.2468, 0.0866, 0.023], ["O", "4e", 0.2676, 0.7409, 0.8767], ["O", "4e", 0.2826, 0.0832, 0.5863], ["O", "4e", 0.2999, 0.591, 0.2291], ["O", "4e", 0.4801, 0.2409, 0.2419], ["O", "4e", 0.503, 0.0977, 0.9141], ["O", "4e", 0.5078, 0.5742, 0.1086]], "relaxed_in": "PBE", "starting_structure": "a measured one from the Crystallography Open Database"}, "values": {"electronic_permittivity": 5.87, "static_permittivity": 68.0, "refractive_index": 2.423, "birefringence": 0.071, "lowest_optical_vibration_at_Γ_in_cm⁻¹": 48, "highest_vibration_at_Γ_without_the_longitudinal_shift_in_cm⁻¹": 808, "highest_vibration_at_Γ_with_the_longitudinal_shift_in_cm⁻¹": 830}, "notes_on_the_results": {"notes": ["Electronic permittivity ε∞, with the ions held: 5.86 along b, and from 5.70 to 6.05 in the plane of a and c, with a mean of 5.87. Well below the gap and above the vibrations, the mean gives a refractive index of 2.423, and the birefringence is 0.071.", "Born charges in e, as means over directions, with their range over an element's sites: Ba +3.03, Ti +5.18 to +6.16, O −3.05 to −2.54.", "Static permittivity, with the ions free and the cell held: 70.2 along b, and from 56.5 to 77.5 in the plane of a and c, with a mean of 68.0. Of the 62.2 that the ions add to the mean, 7.34 comes from the vibration at 87 cm⁻¹ (kinetic energy 70% Ti, 17% Ba and 14% O), 6.60 from that at 152 cm⁻¹ (54% Ti and 44% O) and 5.76 from that at 199 cm⁻¹ (56% O and 44% Ti). The lowest vibration that adds 0.1 or more is at 61 cm⁻¹ (65% Ba and 31% Ti), and adds 0.27. The polar vibrations' mean frequency, weighted by what each adds and taken over inverse squares, is 124 cm⁻¹.", "Optical vibrations at Γ, without the longitudinal shift, run from 48 to 808 cm⁻¹, and number 201. The lowest one's kinetic energy is 48% Ba, 40% Ti and 12% O, and the highest one's 80% O and 20% Ti. With the field that a long polar wave brings, the highest frequency in any direction is 830 cm⁻¹."]}, "run_times": {"this_calculation": ["Our DFT code, PBE DFPT Γ-point phonons, permittivity and Born charges with their ground state (68 atoms, 18 k-points, 32-point k-mesh for the field's response in a reduced basis): 2.4 h on 16 vCPUs (AMD EPYC)."]}}